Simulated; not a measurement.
{"material": "amorphous Si₅₄B₃₄C₁₂ at 2.315 g/cm³", "nominal_atomic_percent": {"B": 34.0, "C": 12.0, "Si": 54.0}, "how_its_cells_were_made": "Learned potentials (NEPs) cooled 6 melts of about 100 atoms (starting temperature 2700 to 3700 K) at 5.8 to 30 K/ps, at the stated density. Of several coolings of each, the amorphous one of lowest energy was annealed by the learned potential PET-MAD. The amorphous ones were 4 from NEP89 and 2 from the NEP fitted to PBEsol. VASP, in r²SCAN+rVV10 without spin, then relaxed each glass's atoms at 0 K. Springs hindered gas molecules from forming while it was hot. The density is an input. So fast a quench leaves far more dangling bonds than a real film has, and the composition may really crystallise or unmix.", "cell": "Number 2 of 6. One cell's values scatter about the glass's.", "atoms_in_the_cell": {"B": 34, "C": 12, "Si": 54}, "structure": {"method": "A learned potential's quench, last relaxed in r²SCAN+rVV10 by our DFT code.", "cubic_cell_side_angstrom": 11.331, "positions_angstrom": {"B": [[6.96, 5.42, 0.42], [7.17, 2.88, 7.68], [5.85, 2.2, 4.91], [10.8, 10.25, 7.33], [0.41, 0.71, 10.64], [8.45, 4.93, 11.15], [8.91, 6.62, 3.33], [8.63, 6.4, 4.95], [3.3, 5.35, 6.28], [3.78, 6.45, 5.05], [2.57, 11.27, 8.35], [9.33, 4.03, 6.68], [9.21, 9.9, 6.54], [0.24, 9.82, 5.17], [8.64, 5.0, 3.73], [1.78, 0.85, 2.07], [4.71, 3.48, 5.06], [4.76, 0.64, 5.24], [1.96, 4.37, 10.08], [8.95, 5.88, 6.63], [0.53, 10.41, 11.0], [1.84, 10.28, 5.37], [6.2, 1.71, 3.32], [9.32, 3.8, 9.36], [8.33, 4.66, 5.41], [9.1, 5.92, 9.79], [7.47, 7.58, 4.14], [4.54, 1.89, 4.01], [9.36, 10.22, 4.22], [7.96, 7.82, 2.28], [6.77, 6.82, 1.38], [2.77, 7.78, 4.89], [1.89, 0.75, 0.34], [9.99, 4.3, 0.7]], "C": [[10.29, 5.07, 9.19], [10.86, 10.01, 3.77], [8.79, 3.1, 8.02], [11.29, 1.26, 9.26], [2.03, 3.77, 8.68], [9.57, 7.4, 2.15], [2.93, 9.27, 5.14], [2.57, 1.29, 7.61], [10.54, 9.1, 6.24], [9.16, 3.49, 10.89], [9.79, 0.05, 7.05], [3.53, 3.77, 6.11]], "Si": [[10.83, 5.3, 7.42], [1.83, 5.5, 7.73], [0.99, 2.28, 8.08], [8.58, 9.7, 11.03], [5.29, 6.13, 6.61], [6.77, 1.14, 6.46], [4.71, 8.41, 10.05], [1.98, 3.14, 5.13], [10.26, 1.94, 4.14], [4.24, 10.43, 9.0], [9.76, 6.38, 0.56], [1.25, 8.96, 0.9], [3.0, 4.44, 2.11], [2.73, 7.53, 11.03], [3.76, 0.38, 10.96], [5.82, 1.63, 10.99], [7.81, 0.32, 9.91], [5.7, 6.66, 8.84], [11.31, 0.29, 2.83], [11.16, 3.01, 6.11], [4.65, 5.05, 3.72], [5.65, 3.01, 9.03], [1.04, 6.93, 9.57], [6.89, 4.92, 2.55], [0.96, 6.96, 4.26], [2.78, 10.52, 1.65], [5.51, 4.94, 10.43], [8.65, 1.91, 0.37], [5.62, 7.24, 3.01], [6.04, 11.07, 3.41], [6.43, 8.6, 0.46], [4.66, 9.88, 5.11], [6.53, 4.1, 6.13], [0.67, 10.76, 8.92], [10.12, 11.29, 0.78], [8.82, 0.48, 5.45], [3.34, 5.21, 11.26], [6.76, 2.6, 1.65], [10.48, 7.26, 5.8], [9.96, 7.89, 9.93], [3.54, 2.93, 7.83], [6.25, 8.14, 5.64], [2.68, 0.78, 5.78], [4.9, 9.55, 2.13], [8.04, 6.87, 8.28], [9.54, 1.32, 8.45], [1.05, 4.74, 3.41], [11.13, 8.38, 2.74], [0.14, 4.92, 10.64], [2.92, 2.23, 2.92], [7.77, 9.48, 3.41], [7.58, 9.06, 7.36], [6.38, 10.9, 8.19], [10.14, 3.97, 2.8]]}}, "density": {"method": "It's an input.", "g_per_cm3": 2.31}, "pressure": {"method": "The static pressure at that density, in r²SCAN+rVV10 by our DFT code.", "known_error": "It was within 1.5 GPa of VASP's in 19 films. It depends on the quench, and isn't a prediction of a deposited film's stress.", "gpa": -4.0}, "thermal_conductivity": {"method": "Calculated by the harmonic theory of Allen and Feldman, in r²SCAN+rVV10 without spin, by our plane-wave PAW DFT code. That relaxed the cell's atoms again at its volume, to 0.003 eV/Å, and found its force constants by perturbation theory, at 500 eV and the k-point (¼, ¼, ¼). They were interpolated to 4×4×4 wavevectors. The long-ranged forces of the Born charges are left out in this cell, where the filled and empty levels at that k-point, which may be a defect's, lie within 0.5 eV, and the levels there are smeared by 0.05 eV. A mode's diffusivity sums its couplings to the others by the heat flux, and we gave that sum's delta function a Gaussian's standard deviation of 1.3 meV, which is four spacings of the lower half of the modes. The modes have Bose–Einstein statistics, and the structure is frozen at every temperature. Anharmonicity, the long free paths of sound waves, any electrons' heat and a film's interfaces are left out.", "known_error": "It failed its check, and can read far too low. For 17 films of silicon nitride, silicon and carbon at room temperature, it gave a median 0.7 of the measured value, and 0.4 to 1.0 for eight in ten. It told them apart no better than one constant does. Hydrogenated silicon came out at a third of the measured value, and a bulk diamond-like carbon at under a tenth. Three carbon films read 0.8 to 1.5 at room temperature, and 0.4 to 0.9 at 100 K.", "cautions": ["Some of these results are doubtful; see the notes after them."], "at_300_k_w_per_m_k": 0.81, "along_x_y_and_z_at_300_k_w_per_m_k": [0.866, 0.789, 0.774], "by_temperature_w_per_m_k": {"100 K": 0.428, "150 K": 0.598, "200 K": 0.702, "250 K": 0.767, "300 K": 0.81, "400 K": 0.858, "500 K": 0.883, "600 K": 0.898}, "notes_on_the_results": {"cautions": ["In this cell, halving or doubling the Gaussian changes the value at 100 K by 14%."]}}, "run_times": ["r²SCAN+rVV10 relaxation, perturbation theory and Allen–Feldman sums in our DFT code (100 atoms): 467 s on 16 vCPUs (AMD EPYC)."]}